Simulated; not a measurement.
{"formula": "Cs2NaTbCl6", "space_group": "Fm-3m", "property": "refractive index and optical absorption", "method": {"name": "r²SCAN+rVV10 by independent particles, moved to HSE06's gap, without excitons, local fields, phonons or spin–orbit coupling", "program": "our DFT code"}, "notes": ["The 4f electrons of Tb are held in the core, so every transition from or to them is missing, and the real crystal can absorb light below these onsets.", "The onsets rest on HSE06's gap, which is too narrow in such halides, and leave out excitons, which lower a real edge and so take back part of that error. In our tests on five, that gap lay from 1.5 eV under the measured edge of absorption to 0.3 above it.", "The remaining notes are on the crystal's structure and ground state.", "Tb is calculated as trivalent, with its 4f electrons held in the core, so their moment and levels are left out. Its PAW file is pslibrary's, regenerated with an added f projector that was set by agreement with VASP.", "The gap in r²SCAN+rVV10 is usually too narrow, but the 4f levels that are left out, above all Pr's and Tb's, can really lie inside a wide gap, and make the real one narrower still."], "values": {"refractive_index_at_long_wavelengths": 1.68, "electronic_permittivity": 2.81, "refractive_index_at_589_nm": 1.7, "abbe_number": 45, "onset_of_direct_absorption_at_1_per_μm_eV": 6.72, "onset_above_band_gap_eV": 0.17, "onset_of_direct_absorption_at_10_per_μm_eV": 6.87, "direct_absorption_at_589_nm_per_μm": 0, "efficiency_of_an_ideal_solar_cell_0.5_μm_thick_by_direct_absorption_percent": 0.0}, "structure": {"cell": {"a": 10.658}, "sites": [["Cs", "8c", 0.25, 0.25, 0.25], ["Na", "4a", 0, 0, 0], ["Tb", "4b", 0.5, 0.5, 0.5], ["Cl", "24e", 0.2535, 0, 0]], "relaxed_in": "r²SCAN+rVV10", "starting_structure": "a calculated one from the Materials Project"}, "ground_state": {"method": "r²SCAN+rVV10", "program": "our DFT code", "energy_above_hull_meV_per_atom": 0, "magnetic_order_without_4f_moments": "none"}, "notes_on_the_results": {"notes": ["Every transition is moved up by 0.89 eV, which makes the least direct gap 6.55 eV, as in HSE06. That is also its band gap.", "The transition across r²SCAN+rVV10's least direct gap, at Γ, is forbidden or nearly so: its Kane energy 2|p|²/m is under 0.01 eV. The first transition at that point whose mean Kane energy is 1 eV or more lies 0.20 eV higher.", "Up to 14 eV, the mean ε₂, smoothed, has peaks of 4.3 at 7.2 eV and 4.4 at 9.8 eV."], "on_the_method": {"known_error": "We have no test with 4f electrons held in the core, and in our tests on 54 other crystals with direct gaps over 1.2 eV, it missed the refractive index measured below the gap by 3% on average."}}, "run_times": {"this_property": ["Our DFT code, HSE06 single point with band energies (10 atoms, 16 k-points, bands at 2 k-points): 26 s on 16 vCPUs (AMD EPYC).", "Our DFT code, r²SCAN+rVV10 single point with independent-particle optics, 2 runs (10 atoms, 4×4×4 k-mesh): 18 s (1 k-point for the optics, 38 empty bands) and 98 s (63 empty bands) on 4 vCPUs (AMD EPYC).", "Together these used 15 vCPU-minutes."]}}